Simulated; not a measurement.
{"formula": "Rb6SrBr8", "space_group": "R-3", "property": "Bader charges", "method": {"name": "r²SCAN+rVV10, with Bader's analysis of the density", "program": "our DFT code", "known_error": "In our tests on over 100 crystals, our DFT code's and VASP's mean charges of an element differed by 0.01 e in the median, and by about 0.3 e at most, in perchlorates, where our DFT code's match a calculation with all the electrons."}, "notes": ["A Bader charge is not an oxidation state: in a salt it's usually smaller, and in an alloy it also counts how the atoms share the space.", "Our own script averages the atoms' charges, and gives any maximum of the density on a bond between two like atoms of a non-metal or metalloid to those atoms.", "The remaining notes are on the crystal's structure and ground state.", "The gap of a halide in r²SCAN+rVV10 is typically 25 to 35% too narrow, by our tests."], "structure": {"cell": {"a": 9.983, "c": 20}, "sites": [["Rb", "18f", 0.0155, 0.4056, 0.9201], ["Sr", "3a", 0, 0, 0], ["Br", "6c", 0, 0, 0.3415], ["Br", "18f", 0.0083, 0.2548, 0.0855]], "relaxed_in": "r²SCAN+rVV10", "starting_structure": "a calculated one from the Alexandria database"}, "values": {"mean_charges_e": {"Rb": 0.84, "Sr": 1.57, "Br": -0.83}, "mean_basin_volumes_Å3": {"Rb": 28.4, "Sr": 19.1, "Br": 44.0}}, "ground_state": {"method": "r²SCAN+rVV10", "program": "our DFT code", "energy_above_hull_meV_per_atom": 26, "magnetic_order": "none"}, "notes_on_the_results": {"notes": ["The basins leave out 6% of the cell, where the density is under 0.001 electrons per bohr³."]}, "run_times": {"this_property": ["Our DFT code, r²SCAN+rVV10 single point with Bader charges (15 atoms, 81 k-points): 15 s on 16 vCPUs (Intel Xeon)."]}}